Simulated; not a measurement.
{"formula": "CaCu(CO3)2", "space_group": "P-1", "property": "orbital make-up of the electronic states", "method": {"name": "r²SCAN+U (U = 3 eV on Cu), with Löwdin's projections of the states", "program": "our DFT code", "known_error": "In our tests on eleven compounds of Cr to Ni, VASP's U, which acts on other orbitals than our DFT code's, gave the d states 1 to 9 points more of the valence edge, in one made the lowest empty state another band's, and moved the d states' centre up by up to 0.4 eV and the anion's p down by up to 0.6 in the five where those were compared, while another choice of orbitals often changes a share by 10 to 60% of itself."}, "notes": ["Our DFT code projects the states on free atoms' orbitals, made orthogonal by Löwdin's method, and our own script averages over energy, so counts and shares are approximate.", "A shell's centre is the mean energy of the middle 80% of its filled states, over all its element's atoms, and its marks are the means around their 10% and 90% points. Its count includes its share of the bonds, so a formally empty shell has one too.", "What a shell has below the lowest energy that is counted, as in the 2s bands of N, O and F, is left out, so its count can be short.", "Energies are from the valence-band top, and states are counted down to −12 eV. A shell may have gaps between its marks, so its centre is a mean and needn't be a level. Weight in a distant band can pull a mark far out, and the centre too.", "The U lowers the filled states of the shell that it acts on and raises the empty ones, so these figures depend on its size.", "The shares of the highest filled and the lowest empty state are means over any states that are degenerate with them. Those within 0.3 eV can differ, since a flatter band nearby can outweigh that state.", "The rest of the states lies in shells that aren't named, such as most elements' outer s, or in no orbital, as between the atoms. Most metals' empty p shells aren't projected on, so their neighbours' counts and shares take in part of that weight.", "The empty d shell of Ca is projected on for the shares, and not for the counts.", "The d shell of Ca is wide enough to take in part of the neighbours' states, so its weight in the filled states can be too high.", "The remaining notes are on the crystal's structure and ground state.", "In our tests on ten oxides and oxychlorides of divalent Cu, the gap in r²SCAN with a U missed measured ones by 0.4 eV on average, and was from 1.0 too narrow to 0.4 too wide.", "r²SCAN+U can choose the wrong magnetic order, or give one to a crystal that really has none.", "With a U, an order of the d orbitals can distort a crystal far more than it really does."], "caution": "The crystal's structure or ground state is in some doubt; see the notes after the results.", "structure": {"cell": {"a": 4.615, "b": 4.907, "c": 5.855, "alpha": 92.38, "beta": 109.8, "gamma": 117.13}, "sites": [["Ca", "1a", 0, 0, 0], ["Cu", "1g", 0, 0.5, 0.5], ["C", "2i", 0.4928, 0.2748, 0.7291], ["O", "2i", 0.2257, 0.3019, 0.7289], ["O", "2i", 0.2385, 0.4809, 0.2814], ["O", "2i", 0.4908, 0.0194, 0.7526]], "relaxed_in": "r²SCAN+U (U = 3 eV on Cu)", "starting_structure": "a calculated one from the Alexandria database"}, "values": {"filled_shells": {"Cu 3d": {"electrons_per_atom": 9.2, "centre_eV": -3.33, "lower_mark_eV": -5.5, "upper_mark_eV": -1.4}, "C 2p": {"electrons_per_atom": 1.4, "centre_eV": -6.38, "lower_mark_eV": -7.3, "upper_mark_eV": -4.6}, "O 2p": {"electrons_per_atom": 4.9, "centre_eV": -3.54, "lower_mark_eV": -7.6, "upper_mark_eV": -0.8}}, "shares_within_0.3_eV_of_the_valence_band_top_percent": {"O 2p": 85, "Cu 3d": 12, "Ca 3d": 1, "the rest": 2}, "shares_within_0.3_eV_of_the_conduction_band_bottom_percent": {"Cu 3d": 69, "O 2p": 24, "C 2p": 2, "Ca 3d": 1, "the rest": 5}, "shares_of_the_highest_filled_state_percent": {"O 2p": 91, "Cu 3d": 8, "the rest": 1}, "shares_of_the_lowest_empty_state_percent": {"Cu 3d": 66, "O 2p": 25, "C 2p": 3, "Ca 3d": 1, "the rest": 5}, "other_spins_edge_below_the_valence_band_top_eV": 0.08, "other_spins_edge_above_the_conduction_band_bottom_eV": 3.17, "top_and_bottom_have_opposite_spins": true}, "ground_state": {"method": "r²SCAN+U", "program": "our DFT code", "energy_above_hull_meV_per_atom": 4, "magnetic_order": "ferromagnetic", "kind_of_order_is_decided_in_this_method": false}, "notes_on_the_results": {"notes": ["The remaining notes are on the crystal's structure and ground state.", "The crystal's relaxation began in space group R-3 with 10 atoms in the primitive cell, and didn't keep that symmetry.", "The magnetic order is undecided, since an opposed order that is relaxed from the starting structure is too close to parallel spins to rank.", "The gap depends on the order: in r²SCAN+U and on the same k-points, another state, with opposed spins and no net moment, has a gap that is 0.08 eV wider.", "A state with opposed spins, in a cell of another shape, lies about as low, and the real crystal may be in it.", "The electrons with a U may settle in several states, and this is the lowest that a search found in this cell."]}, "run_times": {"this_property": ["Our DFT code, r²SCAN+U single point with density of states, 2 runs (10 atoms, 210 k-points, 2,145-point k-mesh for the density of states, spin-polarised): 70 to 84 s each on 16 vCPUs (AMD EPYC).", "Of these, the runs added for the analysis of the shells (methods run: r²SCAN+U) used 19 vCPU-minutes.", "Of these, the runs added for the analysis of the band edges (methods run: r²SCAN+U) used 22 vCPU-minutes.", "A calculation may also rest on runs that weren't added for it."]}}